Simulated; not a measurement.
{"formula": "FeCo7Ir2", "space_group": "P-1", "property": "magnetic ground state among collinear orders", "method": {"name": "r²SCAN", "program": "dft", "known_error": "On metals of V to Ni other than oxides and halides in our tests, it told rightly whether a magnet has a net moment or is an antiferromagnet in 82 of 96, made strong magnets' net moments 14% too large on average, and gave moments to 13 of 22 that have no magnetic order. Its competing phases and elements may have used any of our builds. Put on one zero, their energies agreed within 0.13 meV per atom in nine of ten, but about one magnetic run in fifty ended in another state."}, "notes": ["The moments are spins alone, and a site's is that within a sphere whose radius is about 0.4 of its atom's shortest bond.", "A label such as Co1 counts that element's sites, in the structure's order.", "The values with spin–orbit coupling rest on a further run, with no atom moved and the spins started along c. All the others leave it out.", "Moments that are too large can reverse the polarisation's sign, as they do in iron.", "r²SCAN puts the magnetic metals Cr, Fe and Co too low in energy beside many of their compounds, so one that has been made can seem unstable, most of all where that element is among its competing phases.", "In our tests r²SCAN made most magnetic metals' net moments too large, a few by over half. A weak moment can be several times too large, and even a large one may not be real."], "caution": "Some of these results are doubtful; see the notes after them.", "values": {"magnetic_order": "ferromagnetic", "kind_of_order_is_decided_in_this_method": true, "net_moment_μB_per_formula_unit": 17.56, "magnetisation_T": 1.72, "site_moments_μB": {"Fe": 3.03, "Co1": 1.96, "Co2": 2.03, "Co3": 1.95, "Co4": 2.03, "Ir": 0.7}, "spin_polarisation_at_fermi_level_percent": -57, "with_spin_orbit": {"sizes_of_spin_moments_μB": {"Fe": 3.03, "Co": 1.99, "Ir": 0.67}, "net_spin_moment_μB_per_formula_unit": 17.45}, "without_it_on_the_same_k_points": {"sizes_of_spin_moments_μB": {"Fe": 3.03, "Co": 2.0, "Ir": 0.7}, "net_spin_moment_μB_per_formula_unit": 17.54}, "list_of_orders": [{"order": "parallel spins", "energy_meV_per_magnetic_atom": 0}, {"order": "spins opposed in none of the Co2–Co2 pairs at 2.49 Å, none of the Co2–Co4 pairs at 2.51 Å, none of the Co1–Co2 pairs at 2.53 Å, none of the Co3–Co4 pairs at 2.54 Å, all of the Co3–Co3 pairs at 2.54 Å and none of the Co4–Fe pairs at 2.54 Å", "energy_meV_per_magnetic_atom": 133}, {"order": "Co opposed to Fe (spins opposed in none of the Co2–Co2 pairs at 2.49 Å, none of the Co2–Co4 pairs at 2.51 Å, none of the Co1–Co2 pairs at 2.53 Å, none of the Co3–Co4 pairs at 2.54 Å, none of the Co3–Co3 pairs at 2.54 Å and all of the Co4–Fe pairs at 2.54 Å)", "energy_meV_per_magnetic_atom": 140}, {"order": "spins opposed in all of the Co2–Co2 pairs at 2.49 Å, none of the Co2–Co4 pairs at 2.51 Å, all of the Co1–Co2 pairs at 2.53 Å, half of the Co3–Co4 pairs at 2.54 Å, all of the Co3–Co3 pairs at 2.54 Å and none of the Co4–Fe pairs at 2.54 Å", "energy_meV_per_magnetic_atom": 179}]}, "structure": {"cell": {"a": 4.43, "b": 4.429, "c": 6.787, "alpha": 70.94, "beta": 71.06, "gamma": 80.34}, "sites": [["Fe", "1a", 0, 0, 0], ["Co", "1h", 0.5, 0.5, 0.5], ["Co", "2i", 0.2086, 0.9974, 0.5988], ["Co", "2i", 0.3053, 0.4989, 0.8982], ["Co", "2i", 0.405, 0.9999, 0.2004], ["Ir", "2i", 0.102, 0.4967, 0.2957]], "relaxed_in": "r²SCAN", "starting_structure": "a calculated one from the Alexandria database"}, "ground_state": {"method": "r²SCAN", "program": "dft", "energy_above_hull_meV_per_atom": 52}, "notes_on_the_results": {"notes": ["By their coarse meshes of k-points, the list's energies can be several meV off.", "The polarisation is averaged over about 0.1 eV, and is negative since it favours the minority spin.", "This is the lowest state found from 46 collinear starts. The list's distances and energies, per Fe or Co atom, are from rougher runs with fewer k-points, on the structure relaxed from parallel spins. With the two compared states relaxed and with the full k-points, the best other state lies 117 meV per Fe or Co atom higher. The list leaves out further states, from +146 up."]}}